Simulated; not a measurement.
{"formula": "MnPd4Bi", "space_group": "C2/m", "property": "magnetic ground state among collinear orders", "method": {"name": "r²SCAN", "program": "dft", "known_error": "On metals of V to Ni other than oxides and halides in our tests, it told rightly whether a magnet has a net moment or is an antiferromagnet in 82 of 96, made strong magnets' net moments 14% too large on average, and gave moments to 13 of 22 that have no magnetic order. Its competing phases and elements may have used any of our builds. Put on one zero, their energies agreed within 0.13 meV per atom in nine of ten, but about one magnetic run in fifty ended in another state."}, "notes": ["The moments are spins alone, and a site's is that within a sphere whose radius is about 0.4 of its atom's shortest bond.", "A label such as Pd1 counts that element's sites, in the structure's order.", "The values with spin–orbit coupling rest on a further run, with no atom moved and the spins started along c. All the others leave it out.", "Plain r²SCAN's moments in the antiferromagnetic metals that we tested were about right where the measured ones are large, but 1 to 2 μB too high where those are about 2 μB or less. Plain r²SCAN also gives moments, small or large, to many metals that have no magnetic order."], "caution": "Some of these results are doubtful; see the notes after them.", "structure": {"cell": {"a": 4.843, "b": 8.755, "c": 4.831, "beta": 103.91}, "sites": [["Mn", "2a", 0, 0, 0], ["Pd", "4g", 0, 0.3324, 0], ["Pd", "4h", 0, 0.1619, 0.5], ["Bi", "2d", 0, 0.5, 0.5]], "relaxed_in": "r²SCAN", "starting_structure": "a calculated one from the Alexandria database"}, "values": {"magnetic_order": "antiferromagnetic", "kind_of_order_is_decided_in_this_method": true, "net_moment_μB_per_formula_unit": 0.0, "site_moments_μB": {"Mn": [4.26, -4.26], "Pd1": [0.03, -0.03]}, "with_spin_orbit": {"sizes_of_spin_moments_μB": {"Mn": 4.27}}, "without_it_on_the_same_k_points": {"sizes_of_spin_moments_μB": {"Mn": 4.26}}, "list_of_orders": [{"order": "spins opposed in half of the Mn–Mn pairs at 4.83 Å, all at 4.85 Å and half at 5.01 Å", "energy_meV_per_magnetic_atom": -13.0}, {"order": "spins opposed in none of the Mn–Mn pairs at 4.83 Å, none at 4.85 Å and all at 5.01 Å", "energy_meV_per_magnetic_atom": -11.5}, {"order": "the ground state's order (spins opposed in all of the Mn–Mn pairs at 4.83 Å, all at 4.85 Å and half at 5.01 Å)", "energy_meV_per_magnetic_atom": -11.1}, {"order": "spins opposed in all of the Mn–Mn pairs at 4.83 Å, none at 4.85 Å and none at 5.01 Å", "energy_meV_per_magnetic_atom": -7.0}, {"order": "parallel spins", "energy_meV_per_magnetic_atom": 0}]}, "ground_state": {"method": "r²SCAN", "program": "dft", "energy_above_hull_meV_per_atom": 71}, "notes_on_the_results": {"notes": ["By their coarse meshes of k-points, the list's energies can be several meV off.", "Spins are opposed in all of the Mn–Mn pairs at 4.84 Å and in half at 5.00 Å. The spins form alternating (1 1 −1) layers, 3.5 Å apart.", "This is the lowest state found from seven collinear starts. The list's distances and energies, per Mn, are from rougher runs with fewer k-points, on the structure relaxed from parallel spins. With the two compared states relaxed and with the full k-points, this state lies 13.4 meV per Mn below parallel spins. The order that is lowest in the list ends 5.1 meV per Mn above this one. The list leaves out further states, from −6.1 up.", "By our own fit to the orders' energies, the couplings compete. So a non-collinear order, which this search leaves out, may be lower.", "In its magnetic order, a distortion strains the crystal by up to 0.4%, which is averaged out in the structure that is given."]}}